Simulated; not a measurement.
{"formula": "La2Pt7Al12", "space_group": "P-6", "property": "Bader charges", "method": {"name": "r²SCAN, with Bader's analysis of the density", "program": "our DFT code", "known_error": "In our tests on over 100 crystals, our DFT code's and VASP's mean charges of an element differed by 0.01 e in the median, and by about 0.3 e at most, in perchlorates, where our DFT code's match a calculation with all the electrons."}, "notes": ["Sites are numbered by element in the order of the structure's list, and are given only where an element's atoms differ by 0.05 e or more.", "A Bader charge is not an oxidation state: in a salt it's usually smaller, and in an alloy it also counts how the atoms share the space.", "Our own script averages the atoms' charges, and gives any maximum of the density on a bond between two like atoms of a non-metal or metalloid to those atoms.", "Electrons between the atoms, as in an electride, count as an atom's unless the density has a maximum there.", "The values leave out spin–orbit coupling."], "structure": {"cell": {"a": 9.963, "c": 4.207}, "sites": [["La", "1a", 0, 0, 0], ["La", "1d", "1/3", "2/3", 0.5], ["Pt", "1e", "2/3", "1/3", 0], ["Pt", "3j", 0.0293, 0.4477, 0], ["Pt", "3k", 0.2499, 0.2381, 0.5], ["Al", "3j", 0.1377, 0.7506, 0], ["Al", "3j", 0.3786, 0.2036, 0], ["Al", "3k", 0.0208, 0.2811, 0.5], ["Al", "3k", 0.5406, 0.4182, 0.5]], "relaxed_in": "r²SCAN", "starting_structure": "a calculated one from the Alexandria database"}, "values": {"mean_charges_e": {"La": 1.57, "Pt": -3.61, "Al": 1.85}, "charges_of_unlike_sites_e": {"Pt1": -3.22, "Pt2": -3.35, "Pt3": -4.01, "Al1": 1.76, "Al2": 1.97, "Al3": 1.83, "Al4": 1.83}, "mean_basin_volumes_Å3": {"La": 21.2, "Pt": 33.5, "Al": 7.1}}, "ground_state": {"method": "r²SCAN", "program": "our DFT code", "energy_above_hull_meV_per_atom": 24, "magnetic_order": "none"}, "run_times": {"this_property": ["Our DFT code, r²SCAN single point with Bader charges (21 atoms, 300 k-points): 27 s on 16 vCPUs (AMD EPYC)."]}}